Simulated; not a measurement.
{"capacitor": "A film of polar (Pca2₁) HfO₂ (001), 8 cation planes thick, at the polar bulk's lattice, between Rh(111) electrodes", "model": "It's a periodic stack at 0 K, which starts as one domain with abrupt, coherent interfaces, though the search may move their outermost anions. One slab of the electrode joins the film's top to the next image's bottom, which shorts the capacitor. The cell's area is 78.5 Å², each plane has 6 of the film's cations, and the electrodes are strained onto it. Unless a change is named, the film starts stoichiometric, with each face ending in half of a plane of O, one for each outermost cation. Polarisation is counted from the cubic fluorite's, with every O kept between its two planes of cations.", "method": "Plane-wave PAW DFT in VASP 6.6.1 at 520 eV, with 3 irreducible k-points, Gaussian smearing of 0.15 eV and no spin. For each face the learned potential PET-MAD proposed structures, from a basin-hopping search of the registry and the outermost atoms' places, at one orientation of the electrode. Where it found several low ones, they were ranked by three DFT steps each, in a film of 6 cation planes whose middle was held as in the bulk. The whole stack's atoms and its third cell vector were then relaxed in r²SCAN+rVV10, with PET-MAD proposing the steps. Every other method is a single point on that structure. A barrier is the distance from the Fermi level to the film's band edge, extrapolated to its outermost cations along the straight line of the electrostatic potential at its middle's atoms, whose slope is the field. In a polar (001) fluorite that line is fitted with a tail from each face, which falls to 31% a plane, so its field is the one that the middle would have without the faces' distortions. r²SCAN+rVV10's edges are those of a crystal that repeats the film's middle, on a Γ-centred mesh and without spin–orbit coupling. Each other method's edges are those, moved by its difference from r²SCAN+rVV10 in the bulk. r²SCAN+rVV10, PBEsol, LDA and RPBE, whose gaps are too small, are each self-consistent in the whole stack, as is TASK, whose gap is wider. The values with HSE06's edges keep r²SCAN+rVV10's potential and Fermi level in the stack. The polarisation is the Berry phase of the crystal that repeats the middle, and the displacement field adds the electrons' response to the film's field, by PBEsol's optical permittivity. A layer's offset is null where it lacks a fifth or more of the bulk's anions. A contact is a pair within 1.2 times the sum of its covalent radii, and isn't a bond where anions lie between two metals.", "known_errors": "These ideal interfaces miss our marks against measured ones, which are rough, oxidised and full of defects. Our 52 barriers with HSE06's edges are a mean of 0.6 eV (28%) off, counting three that we couldn't calculate as wholly wrong, and their changes between electrodes 0.47 eV (94%), with 71% of signs right. In GaN the Fermi level always came out too near the valence band, by up to 1.2 eV. In our own tests, HSE06 in the whole stack differed from its edges alone by a mean of 0.15 eV, and by up to 0.7 (25%). An electrode twice as thick moved two stacks' barriers by up to 0.07 eV (3%), and Quantum ESPRESSO matched VASP's PBEsol barriers to a mean of 0.01 eV (under 1%). The barriers' changes on switching also miss our mark. Eight are a mean of 0.7 eV (130%) from measured ones, which is worse than guessing no change. SrRuO₃'s screening length on BaTiO₃ is 2.1 and 3.4 times two measured ones. An electrode twice as thick moved two stacks' changes by 0.05 eV (14 and 10%). Faces of nearly the same energy can have very different barriers, and the search can miss a lower one. Between HfO₂, Hf₀.₅Zr₀.₅O₂ and ZrO₂ on one electrode, beyond the usual shift between those films, 30% of the barriers differed by over 0.25 eV (14% of their mean), and the worst by 2.5 eV, which can reverse the change on switching. So such a difference may come from the face that was found, and not from the film or electrode.", "numerical_checks": "The relaxation took 6 DFT points, and left a largest force of 0.020 eV/Å. With the faces' tails fitted, r²SCAN+rVV10's voltage across the film, as the top's barrier less the bottom's, is 0.70 V, where a plain line gives 0.40. A single point with spin ended with no moment over 0.05 µB. A finer k-mesh moves PBEsol's barriers by up to 0.003 eV (0.1% of its gap), and the voltage across the film from 0.675 to 0.678 V (by 0%).", "doubts": ["The electrode is strained by up to 5.8%."], "the_film's_bulk": {"lattice": "stress-free", "atoms_in_its_cell": 12, "that_cell's_r²SCAN+rVV10_edges_A": [5.221, 5.012, 5.035], "angles_deg": [90.0, 90.0, 90.0], "gaps_eV": {"r²SCAN+rVV10": 4.95, "PBEsol": 4.36, "LDA": 4.28, "RPBE": 4.54, "TASK": 5.82, "HSE06": 6.12}, "the_polar_phase's_r²SCAN+rVV10_polarisation_across_the_film_uC_per_cm2": 54.8, "its_PBEsol_optical_permittivity": 5.0}, "the_electrodes": {"crystal": "fcc Rh", "face": "Rh(111)", "r²SCAN+rVV10_bulk_a_b_c_A": [3.795, 3.795, 3.795], "principal_strains_to_fit_the_film_percent": [2.8, -5.8], "atomic_planes": 5, "atoms_in_its_first_plane": {"Rh": 13}}, "on_switching": {"about": "The downward state is the upward one inverted. Each polarity has its own lowest interfaces, so these include any change in their bonding or registry, which a real electrode may not follow. The effective screening length is ε₀ times the barrier's change over the displacement field's, and is negative where that bonding outweighs the imperfect screening.", "either_electrode": {"electron_barrier_with_the_polarisation_pointing_away_less_towards_it_eV": {"r²SCAN+rVV10": -0.7, "PBEsol": -0.67, "LDA": -0.66, "RPBE": -0.68, "TASK": -0.77, "the_methods_agree_in_sign": "yes", "PBEsol_on_a_finer_k-mesh": -0.68}, "r²SCAN+rVV10_effective_screening_length_A": -0.05}}, "polarised_upwards": {"outcome": "It stays polar, with 110% of the bulk's polarisation across its middle.", "between_the_outermost_cation_planes_A": 17.43, "barriers_at_the_bottom_and_top_eV": {"HSE06's edges on r²SCAN+rVV10's line-up": {"for_electrons": [2.87, 3.57], "for_holes": [3.31, 2.61]}, "r²SCAN+rVV10": {"for_electrons": [2.44, 3.15], "for_holes": [2.56, 1.86]}, "PBEsol": {"for_electrons": [2.13, 2.81], "for_holes": [2.29, 1.62]}, "LDA": {"for_electrons": [2.06, 2.72], "for_holes": [2.28, 1.62]}, "RPBE": {"for_electrons": [2.26, 2.94], "for_holes": [2.35, 1.66]}, "TASK": {"for_electrons": [2.96, 3.74], "for_holes": [2.92, 2.14]}, "PBEsol_on_a_finer_k-mesh": {"for_electrons": [2.13, 2.81], "for_holes": [2.29, 1.62]}}, "upward_field_in_the_film_MV_per_cm": {"r²SCAN+rVV10": 4.0, "PBEsol": 3.9, "LDA": 3.8, "RPBE": 3.9, "TASK": 4.4}, "r²SCAN+rVV10_in_the_middle": {"upward_polarisation_of_its_structure_at_no_field_uC_per_cm2": 60.4, "upward_displacement_field_uC_per_cm2": 62.2, "strain_across_the_film_percent": -0.3}, "r²SCAN+rVV10_cation_planes_from_the_bottom": {"height_A": [0.0, 2.5, 5.02, 7.53, 10.04, 12.55, 15.04, 17.43], "cations'_offset_above_their_layer's_anions_A": [null, 0.31, 0.31, 0.32, 0.32, 0.32, 0.35, null], "that_offset_in_the_bulk_A": [0.29, 0.29, 0.29, 0.29, 0.29, 0.29, 0.29, 0.29], "states_at_the_Fermi_level_per_eV_and_cation": [0.05, 0.0027, 0.00019, 1.6e-05, 3.7e-05, 0.00046, 0.006, 0.084], "cations'_mean_Bader_charge_e": [2.57, 2.65, 2.65, 2.65, 2.66, 2.66, 2.65, 2.44]}, "r²SCAN+rVV10_interfaces": {"bottom": {"outermost_cations_to_the_electrode's_first_plane_A": 3.03, "that_plane's_buckling_A": 0.33, "outermost_non-metals'_heights_beyond_those_cations_A": {"O": [1.04, 1.13, 1.16, 1.26, 1.27, 1.67]}, "contacts_from_the_film_to_the_electrode": [{"pair": "O–Rh", "per_nm2": 12.7, "shortest_and_mean_A": [2.01, 2.09]}, {"pair": "Hf–Rh", "per_nm2": 22.9, "shortest_and_mean_A": [2.89, 3.46]}], "Bader_charge_of_the_electrode's_nearer_half_e_per_nm2": 1.63, "outermost_non-metals'_mean_Bader_charges_e": {"O": -1.15}, "search": "PET-MAD relaxed 192 structures, and DFT tried 4. In J/m² over the chosen one they had 0.00, 0.09, 0.06, 0.06 in r²SCAN+rVV10, roughly, and 0.00, 0.01, 0.01, 0.01 on PET-MAD."}, "top": {"outermost_cations_to_the_electrode's_first_plane_A": 2.45, "that_plane's_buckling_A": 0.34, "outermost_non-metals'_heights_beyond_those_cations_A": {"O": [0.17, 0.21, 0.24, 0.26, 0.32, 0.36]}, "contacts_from_the_film_to_the_electrode": [{"pair": "O–Rh", "per_nm2": 7.6, "shortest_and_mean_A": [2.15, 2.19]}, {"pair": "Hf–Rh", "per_nm2": 34.4, "shortest_and_mean_A": [2.64, 3.18]}], "Bader_charge_of_the_electrode's_nearer_half_e_per_nm2": -1.99, "outermost_non-metals'_mean_Bader_charges_e": {"O": -1.22}, "search": "PET-MAD relaxed 192 structures, and DFT tried 4. In J/m² over the chosen one they had 0.00, 0.03, 0.30, 0.33 in r²SCAN+rVV10, roughly, and 0.00, 0.17, 0.26, 0.29 on PET-MAD."}}, "r²SCAN+rVV10_structure": {"formula": "O96Hf48Rh65", "cell_A": [[5.221, 5.012, 0.0], [-5.221, 10.024, 0.0], [0.844, -2.952, 31.762]], "only_these_atoms_are_printed": "those from 0.7 Å inside the outermost cations' planes to 3.7 Å outside", "atoms_x_y_z_A": "Rh 0.42 13.64 -3.13; Rh 1.16 3.98 -3.12; Rh -0.03 10.99 -3.10; Rh -2.88 7.02 -3.10; Rh -0.87 5.56 -3.09; Rh -0.51 8.22 -3.09; Rh 1.92 9.41 -3.04; Rh 1.57 6.71 -3.03; Rh 0.79 1.34 -3.03; Rh -2.44 9.83 -3.00; Rh 3.61 5.18 -2.96; Rh -1.25 2.84 -2.96; Rh -2.01 12.50 -2.79; O 0.66 5.40 -1.67; O -1.55 8.88 -1.27; O 3.33 3.92 -1.26; O -4.35 8.68 -1.16; O 1.33 9.06 -1.13; O -1.16 3.43 -1.04; Hf -2.87 7.75 -0.05; Hf 4.93 4.89 -0.05; Hf 2.41 2.54 -0.02; Hf -0.16 9.90 0.00; Hf 2.44 7.76 0.04; Hf -0.29 5.01 0.08; O 0.65 1.60 0.56; O -1.99 5.99 0.61; O 3.25 5.97 0.64; O -1.92 10.95 0.65; O 0.66 11.64 0.65; Hf -2.51 10.10 17.39; Hf 0.11 12.55 17.41; Hf -2.59 4.99 17.42; Hf 0.03 7.51 17.42; Hf 0.16 2.63 17.47; Hf 2.78 5.03 17.47; O -3.07 12.03 17.60; O -0.56 10.67 17.65; O -3.21 6.88 17.67; O -0.70 5.64 17.69; O 4.70 5.79 17.76; O 1.87 6.77 17.79; Rh -2.48 12.23 19.73; Rh -1.12 5.37 19.80; Rh -0.43 10.69 19.81; Rh -3.22 6.87 19.82; Rh 0.30 0.99 19.82; Rh 1.28 6.52 19.88; Rh 1.59 9.17 19.88; Rh 3.62 7.69 19.91; Rh -0.82 8.05 19.92; Rh -0.04 13.42 19.94; Rh -2.86 9.50 19.94; Rh 0.80 3.77 19.96; Rh 3.19 4.86 20.07"}}, "run_times": ["r²SCAN+rVV10 relaxation of the film's bulk crystal in VASP (12 atoms): 678 s on 32 vCPUs (AMD EPYC).", "r²SCAN+rVV10, PBEsol, LDA, RPBE, TASK band edges of the film's bulk crystal in VASP (12 atoms): 100 s on 32 vCPUs (AMD EPYC).", "HSE06 band edges of the film's bulk crystal in VASP (12 atoms): 1,671 s on 32 vCPUs (AMD EPYC).", "r²SCAN+rVV10 Berry phases and PBEsol optical permittivity of the film's bulk crystal in VASP (12 atoms): 1,045 s on 32 vCPUs (AMD EPYC).", "r²SCAN+rVV10 relaxation of an electrode's bulk crystal in VASP (4 atoms): 387 s on 16 vCPUs (AMD EPYC).", "search for an interface's structure with the learned potential PET-MAD, 2 runs (137 atoms): 641 to 817 s each on 32 vCPUs (AMD EPYC, Intel Xeon).", "first relaxation of a capacitor with the learned potential PET-MAD, 8 runs (173 to 209 atoms): 18 to 44 s each on 8 vCPUs (AMD EPYC).", "r²SCAN+rVV10 relaxation of a capacitor in VASP, with steps from PET-MAD, 8 runs (173 to 209 atoms): 3,049 to 9,614 s each on 32 vCPUs (AMD EPYC, Intel Xeon).", "r²SCAN+rVV10 single point of a capacitor in VASP, with Bader charges by critic2 (209 atoms): 3,159 s on 32 vCPUs (Intel Xeon).", "PBEsol, LDA, RPBE single points of a capacitor in VASP (209 atoms): 3,053 s on 32 vCPUs (AMD EPYC).", "PBEsol single point of a capacitor in VASP (209 atoms): 2,920 s on 32 vCPUs (AMD EPYC).", "r²SCAN+rVV10 single point of a capacitor with spin in VASP (209 atoms): 6,494 s on 32 vCPUs (AMD EPYC).", "TASK single point of a capacitor in VASP (209 atoms): 2,908 s on 32 vCPUs (Intel Xeon).", "r²SCAN+rVV10 band edges and Berry phase of a crystal that repeats the film's middle in VASP (12 atoms): 90 s on 32 vCPUs (AMD EPYC)."]}